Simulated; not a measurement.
{"formula": "CrSi2", "space_group": "P6_222", "property": "band gap under pressure", "method": {"name": "r²SCAN, from cells of slightly less and more volume with the shape and atoms relaxed, at 0 K", "program": "dft", "known_error": "In our tests of r²SCAN on nine mostly stiff crystals without moments, the gap's dE/d ln V was on average 1.0 eV from the measured one and its dE/dP 7 meV per GPa, though a soft crystal's error per GPa can be many times that."}, "notes": ["The remaining notes are on the crystal's structure and ground state.", "A real form can lie above another if it is made at high pressure or temperature. DFT can also misrank two forms, as r²SCAN puts rutile above anatase, and hcp Co above bcc.", "r²SCAN puts the magnetic metals Cr, Fe and Co too low in energy beside many of their compounds, so one that has been made can seem unstable, most of all where that element is among its competing phases.", "In an intermetallic compound, boride, carbide or silicide of a transition metal, the gap in r²SCAN can be too wide as well as too narrow."], "caution": "Some of these results are doubtful; see the notes after them.", "values": {"gap_slope_with_pressure_meV_per_GPa": 2.0, "gap_slope_with_log_volume_eV": -0.43, "least_direct_gap_slope_with_log_volume_eV": -1.2, "hydrostatic_bulk_modulus_GPa": 216}, "structure": {"cell": {"a": 4.365, "c": 6.314}, "sites": [["Cr", "3c", 0.5, 0, 0], ["Si", "6i", 0.1661, 0.3322, 0]], "relaxed_in": "r²SCAN", "starting_structure": "a measured one from the Crystallography Open Database"}, "measured": ["The measured bulk modulus is 172 GPa, at room temperature, from the elastic constants, on a single crystal (quoted by Hermet et al., RSC Advances, 2015).", "Crystals usually soften as they warm, so a modulus that is measured at room temperature tends to lie below the true one at 0 K."], "ground_state": {"method": "r²SCAN", "program": "dft", "energy_above_hull_meV_per_atom": 21, "band_gap_eV": 0.57, "magnetic_order": "none"}, "notes_on_the_results": {"notes": ["With 2% less and more volume (steps of 0.02 in ln V), and the shape and atoms relaxed, the pressure changes by +4.51 and −4.13 GPa, which is a bulk modulus of 216 GPa. Each 1% of volume changes a by 0.35% and c by 0.30%.", "The r²SCAN gap changes by +9 meV when squeezed and by −8 meV when stretched, so dE/d ln V is −0.43 eV and dE/dP is 2.0 meV per GPa.", "The least direct gap changes by +24 meV when squeezed and by −24 meV when stretched, so its dE/d ln V is −1.20 eV and its dE/dP is 5.6 meV per GPa.", "A slope of under 1 eV in the volume is within the method's error, so even its sign is unsure.", "The remaining notes are on the crystal's structure and ground state.", "The crystal lies 21 meV per atom above another structure of this formula, one from the Materials Project in space group I4/mmm."]}, "run_times": {"this_property": ["r²SCAN relaxation in a fixed cell, 5 runs (9 atoms, 486 k-points): from 7 s (1 step) to 12 s (3 steps) on 4 vCPUs (AMD EPYC), summing to 40 s.", "r²SCAN single point with band energies, 3 runs (9 atoms, 245 k-points, bands at 50 k-points): 5 s each on 4 vCPUs (AMD EPYC), summing to 15 s.", "Together these used 3.7 vCPU-minutes."]}}